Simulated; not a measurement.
{"formula": "ZrOS", "space_group": "P2_13", "property": "electric field gradients and quadrupole couplings", "method": {"name": "r²SCAN", "program": "dft", "known_error": "In our tests on 74 crystals, 83 quadrupole couplings of various elements lay typically 10% from the measured ones, and within 25% four times in five, though small ones can be far off."}, "notes": ["The gradients are for atoms at rest. Vzz is the tensor's principal value of largest size. A coupling is the size of eQVzz/h, for the isotope's tabulated quadrupole moment Q (Stone, IAEA, INDC(NDS)-0833, 2021).", "The remaining notes are on the crystal's structure and ground state.", "The gap in r²SCAN is typically 20 to 30% too narrow, by our tests."], "structure": {"cell": {"a": 5.723}, "sites": [["Zr", "4a", 0.3212, 0.3212, 0.3212], ["O", "4a", 0.905, 0.905, 0.905], ["S", "4a", 0.5821, 0.5821, 0.5821]], "relaxed_in": "r²SCAN", "starting_structure": "a measured one from the Crystallography Open Database"}, "values": {"sites": {"Zr": {"Vzz_1e21_V_per_m2": 5.95, "asymmetry": 0.0, "isotope": "91Zr", "quadrupole_coupling_size_MHz": 25.3, "highest_NQR_line_MHz": 7.6}, "O": {"Vzz_1e21_V_per_m2": -2.51, "asymmetry": 0.0, "Vzz_axis": "along ⟨111⟩", "isotope": "17O", "quadrupole_coupling_size_MHz": 1.55, "highest_NQR_line_MHz": 0.466}, "S": {"Vzz_1e21_V_per_m2": -1.86, "asymmetry": 0.0, "isotope": "33S", "quadrupole_coupling_size_MHz": 3.12, "highest_NQR_line_MHz": 1.56}}}, "ground_state": {"method": "r²SCAN", "program": "dft", "energy_above_hull_meV_per_atom": 0, "magnetic_order": "none"}, "notes_on_the_results": {"notes": ["By Löwdin's projections, O's p orbital along the axis of Vzz holds 1.71 electrons, and the two across it 1.62 each on average. These counts move charge from anions to cations, so they compare only between sites with like neighbours, and to about 0.03 electron. So small an imbalance says little about the gradient.", "The remaining notes are on the crystal's structure and ground state.", "An estimate puts this formula's other structure higher. It rests on a stored DFT result in the DFT code's r²SCAN+rVV10, shifted by a fit to the scale of the DFT code's r²SCAN. Only the shift depends on a structure that a learned potential relaxed."]}, "run_times": {"this_property": ["r²SCAN single point with electric field gradients (12 atoms, 250 k-points): 9 s on 4 vCPUs (Intel Xeon).", "r²SCAN single point (12 atoms, 250 k-points): 6 s on 4 vCPUs (AMD EPYC).", "Together these used 60 vCPU-seconds."]}}